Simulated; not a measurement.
{"formula": "LiTl2YBr6", "space_group": "P2_1/c", "property": "Bader charges", "method": {"name": "r²SCAN+rVV10, with Bader's analysis of the density", "program": "our DFT code", "known_error": "In our tests on over 100 crystals, our DFT code's and VASP's mean charges of an element differed by 0.01 e in the median, and by about 0.3 e at most, in perchlorates, where our DFT code's match a calculation with all the electrons."}, "notes": ["A Bader charge is not an oxidation state: in a salt it's usually smaller, and in an alloy it also counts how the atoms share the space.", "Our own script averages the atoms' charges, and gives any maximum of the density on a bond between two like atoms of a non-metal or metalloid to those atoms.", "The values leave out spin–orbit coupling.", "The remaining notes are on the crystal's structure and ground state.", "The gap of a halide in r²SCAN+rVV10 is typically 25 to 35% too narrow, by our tests.", "With spin–orbit coupling a gap in r²SCAN+rVV10 is usually too narrow, so it needn't be nearer the real one than the gap without."], "structure": {"cell": {"a": 7.379, "b": 7.72, "c": 12.941, "beta": 124.31}, "sites": [["Li", "2a", 0, 0, 0], ["Tl", "4e", 0.2254, 0.0723, 0.748], ["Y", "2d", 0.5, 0, 0.5], ["Br", "4e", 0.1512, 0.2002, 0.4591], ["Br", "4e", 0.2637, 0.6973, 0.4606], ["Br", "4e", 0.3299, 0.0091, 0.2461]], "relaxed_in": "r²SCAN+rVV10", "starting_structure": "a calculated one from the Alexandria database"}, "values": {"mean_charges_e": {"Li": 0.92, "Tl": 0.71, "Y": 2.09, "Br": -0.74}, "mean_basin_volumes_Å3": {"Li": 3.9, "Tl": 31.5, "Y": 14.6, "Br": 37.2}}, "ground_state": {"method": "r²SCAN+rVV10", "program": "our DFT code", "energy_above_hull_meV_per_atom": 16, "magnetic_order": "none"}, "run_times": {"this_property": ["Our DFT code, r²SCAN+rVV10 single point with Bader charges (20 atoms, 72 k-points): 26 s on 16 vCPUs (Intel Xeon)."]}}